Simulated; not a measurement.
{"formula": "Pr3UO6Cl3", "space_group": "P6_3/m", "property": "refractive index and optical absorption", "method": {"name": "r²SCAN by independent particles, moved to HSE06's gap, without excitons, local fields, phonons or spin–orbit coupling", "program": "our DFT code", "known_error": "We have no test with 4f electrons held in the core, and in our tests on 54 other crystals with direct gaps over 1.2 eV, it missed the refractive index measured below the gap by 3% on average."}, "notes": ["The onsets share the error of HSE06's gap. In our three tests on gaps that end in an empty f level, HSE06 without spin–orbit coupling lay 0 to 1.1 eV above the measured optical gap.", "The remaining notes are on the crystal's structure and ground state.", "Pr is calculated as trivalent, with its 4f electrons held in the core, so their moment and levels are left out. Its PAW file is pslibrary's, regenerated with an added f projector that was set by agreement with VASP.", "Pr's filled 4f level can really lie above the anions' bands, and narrow the gap greatly.", "Where empty 5f levels set the gap, that in r²SCAN can be far narrower than a hybrid functional's, and we haven't tested it against measurement.", "With spin–orbit coupling a gap in r²SCAN is usually too narrow, so it needn't be nearer the real one than the gap without.", "The ground state's values with spin–orbit coupling are our DFT code's without it, plus the changes that VASP finds in r²SCAN, since our DFT code can't add it with our PAW files that hold 4f electrons in the core."], "caution": "Some of these results are doubtful; see the notes after them.", "values": {"refractive_index_at_long_wavelengths": 2.1, "electronic_permittivity": 4.4, "refractive_index_at_589_nm": 2.16, "refractive_index_at_589_nm_by_polarisation": {"across c": 2.14, "along c": 2.19}, "birefringence_at_long_wavelengths": 0.039, "birefringence_at_589_nm": 0.045, "abbe_number": 24, "onset_of_direct_absorption_at_1_per_μm_eV": 3.32, "onset_above_band_gap_eV": 0.3, "onset_of_direct_absorption_at_10_per_μm_eV": 4.35, "direct_absorption_at_589_nm_per_μm": 0, "efficiency_of_an_ideal_solar_cell_0.5_μm_thick_by_direct_absorption_percent": 2.0}, "structure": {"cell": {"a": 9.475, "c": 5.587}, "sites": [["Pr", "6h", 0.4042, 0.0908, 0.25], ["U", "2c", "1/3", "2/3", 0.25], ["O", "12i", 0.1521, 0.517, 0.0074], ["Cl", "6h", 0.0581, 0.8099, 0.25]], "relaxed_in": "r²SCAN", "starting_structure": "a calculated one from the Materials Project"}, "ground_state": {"method": "r²SCAN", "program": "our DFT code", "energy_above_hull_meV_per_atom": 0, "magnetic_order_without_4f_moments": "none"}, "notes_on_the_results": {"notes": ["Every transition is moved up by 1.30 eV, which makes the least direct gap 3.02 eV, as in HSE06. That is also its band gap.", "The transition across r²SCAN's least direct gap, at Γ, is forbidden or nearly so: its Kane energy 2|p|²/m is under 0.01 eV. The first transition at that point whose mean Kane energy is 1 eV or more lies 2.57 eV higher.", "Direct absorption that is under 1 per μm, but can still matter in a thick piece, begins at the least direct gap of 3.02 eV.", "Some polarisation reaches 1 per μm at 3.22 eV, and at 3.69 eV all of them do, a spread of 0.47 eV. By axis, it is first reached at 3.69 eV across c and 3.22 eV along c.", "Up to 10 eV, the mean ε₂, smoothed, has peaks of 0.38 at 3.5 eV, 2.6 at 4.6 eV, 3.9 at 5.7 eV and 7.3 at 8.6 eV.", "Sunlight (AM1.5G) offers 1.8 mA/cm² above the band gap of 3.02 eV, of which a film 500 nm thick on a mirror, with no reflection at its front, absorbs 0.8. With only the radiative loss of a perfect absorber with that gap, a film's efficiency would be 2.0%.", "With an empty 5f shell, the real absorption can begin far under HSE06's gap. UO₃'s begins about 1 eV under it (Wei et al., Chem. Sci. 16, 6744, 2025), and uranyl salts absorb from 2.5 eV (Skrodzki et al., Sci. Rep. 8, 11629, 2018), though our HSE06 gives UO₂F₂ a gap of 5.0 eV. If p, d or f levels of uranium form a band edge, spin–orbit coupling mixes them, which can brighten a weak or forbidden transition, though not one that parity forbids, and can shrink the spread between polarisations. The 4f electrons of Pr are held in the core, so every transition from or to them is missing, and the real crystal can absorb light below these onsets. r²SCAN misplaces the f levels of uranium, so the transitions from or to them are unreliable.", "Spin–orbit coupling, which is left out, narrows the least direct gap by an estimated 0.27 eV, and may move the onsets by as much.", "The remaining notes are on the crystal's structure and ground state.", "The ground state's band edges weren't searched for again with spin–orbit coupling, so its gap with that may be too wide."]}, "run_times": {"this_property": ["Our DFT code, HSE06 single point with band energies (26 atoms, 36 k-points, bands at 2 k-points): 4.6 min on 16 vCPUs (AMD EPYC).", "Our DFT code, r²SCAN single point with independent-particle optics, 2 runs (26 atoms, 45 k-points): 31 s (1 k-point for the optics, 93 empty bands) and 20 min (142 empty bands) on 4 vCPUs (AMD EPYC).", "Together these used 2.6 vCPU-hours."]}}